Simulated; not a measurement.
{"formula": "Sr(OH)I", "space_group": "C2/m", "property": "Bader charges", "method": {"name": "r²SCAN, with Bader's analysis of the density", "program": "our DFT code", "known_error": "In our tests on over 100 crystals, our DFT code's and VASP's mean charges of an element differed by 0.01 e in the median, and by about 0.3 e at most, in perchlorates, where our DFT code's match a calculation with all the electrons."}, "notes": ["A Bader charge is not an oxidation state: in a salt it's usually smaller, and in an alloy it also counts how the atoms share the space.", "Our own script averages the atoms' charges, and gives any maximum of the density on a bond between two like atoms of a non-metal or metalloid to those atoms.", "The values leave out spin–orbit coupling.", "The remaining notes are on the crystal's structure and ground state.", "The gap in r²SCAN is typically 20 to 30% too narrow, by our tests.", "With spin–orbit coupling a gap in r²SCAN is usually too narrow, so it needn't be nearer the real one than the gap without."], "values": {"mean_charges_e": {"Sr": 1.62, "O": -1.37, "H": 0.55, "I": -0.79}, "mean_basin_volumes_Å3": {"Sr": 19.4, "O": 18.9, "H": 3.5, "I": 53.5}}, "structure": {"cell": {"a": 12.159, "b": 4.409, "c": 7.538, "beta": 108.22}, "sites": [["Sr", "4i", 0.2014, 0, 0.2819], ["O", "4i", 0.3396, 0, 0.6027], ["H", "4i", 0.4206, 0, 0.6127], ["I", "4i", 0.1007, 0, 0.8052]], "relaxed_in": "r²SCAN", "starting_structure": "a calculated one from the Open Quantum Materials Database"}, "ground_state": {"method": "r²SCAN", "program": "our DFT code", "energy_above_hull_meV_per_atom": 0, "magnetic_order": "none"}, "run_times": {"this_property": ["Our DFT code, r²SCAN single point with Bader charges (8 atoms, 225 k-points): 14 s on 4 vCPUs (Intel Xeon)."]}}